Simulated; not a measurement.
{"formula": "Rb2ZrMo3O12", "space_group": "C2/c", "property": "surface energy and band edges", "of": {"face": "(3 1 0)", "termination": "O, with O at 0.59 Å, half a plane of O at 1.11 Å, Mo at 1.72 Å, MoO2 at 2.25 Å, O at 2.36 Å, half a plane of O at 2.50 Å, MoO2 at 2.66 Å, 2 O at 3.23 Å and O at 3.70 Å beneath it as cut"}, "method": {"name": "r²SCAN on a slab", "program": "dft"}, "notes": ["The cut isn't flat, but goes round some atoms.", "The cut breaks 16.4 Rb–O (2.91 to 3.28 Å) bonds per nm², for the two new faces together.", "The slab is bare and stoichiometric. A learned potential (PET-OMat) chose its cut and starting positions, from which r²SCAN relaxed it, with its middle held.", "The remaining notes are on the crystal's structure and ground state.", "In a wide-gap oxide of Ti, V, Nb, Ta, Mo or W, the gap in r²SCAN is typically 0 to 15% below the measured edge of absorption, by our tests."], "caution": "Some of these results are doubtful; see the notes after them.", "values": {"surface_energy_J_per_m2": null, "ionisation_energy_eV": null, "electron_affinity_eV": null}, "structure": {"cell": {"a": 18.729, "b": 6.856, "c": 10.695, "beta": 105.46}, "sites": [["Rb", "8f", 0.166, 0.4519, 0.0571], ["Zr", "4a", 0, 0, 0], ["Mo", "4e", 0, 0.6083, 0.25], ["Mo", "8f", 0.1368, 0.1038, 0.3271], ["O", "8f", 0.0202, 0.2435, 0.8955], ["O", "8f", 0.0759, 0.4639, 0.2538], ["O", "8f", 0.078, 0.1592, 0.4342], ["O", "8f", 0.0858, 0.0824, 0.1568], ["O", "8f", 0.1754, 0.1215, 0.8746], ["O", "8f", 0.211, 0.2607, 0.3475]], "relaxed_in": "r²SCAN", "starting_structure": "a calculated one from the Materials Cloud three-dimensional crystals database, as copied in the data set Massive Atomic Diversity", "slab": {"atoms": 108, "thickness_A": 13.6, "surface_cell": {"a": 10.7, "b": 13.91, "gamma": 79.7}}}, "ground_state": {"method": "r²SCAN", "program": "dft", "energy_above_hull_meV_per_atom": 4, "magnetic_order": "none"}, "notes_on_the_results": {"notes": ["More than 3.5 Å below the face, neighbouring atoms move 0.7 Å against each other as the slab relaxes, so it may no longer be a piece of this crystal. So its figures are unreliable, and none is given as a value."], "on_the_method": {"known_error": "None applies, since it gives no value."}}, "run_times": {"this_property": ["The learned potential PET-OMat, first guess at the structure, which DFT may not use (36 atoms): 14 s on 4 vCPUs (AMD EPYC).", "The learned potential PET-OMat, screening and relaxations of candidate slabs, 4 runs: from 3.9 min (at most 128 atoms, 1 face) to 13 min (at most 128 atoms, 14 faces) on 16 vCPUs, summing to 30 min.", "r²SCAN relaxation in a fixed cell, 5 runs (cell with vacuum): from 26 s (72 atoms, 6 k-points, 5 steps) to 1.7 min (108 atoms, 6 k-points, 6 steps) on 16 vCPUs, summing to 4.5 min.", "r²SCAN single point, 9 runs: from 13 s (36 atoms, 24 k-points) to 2.0 min (108 atoms, 6 k-points, cell with vacuum) on 16 vCPUs (Intel Xeon), summing to 8.4 min.", "r²SCAN single point (36 atoms, 18 k-points): 32 s on 4 vCPUs (Intel Xeon).", "r²SCAN single point with band energies, 2 runs (108 atoms, 6 k-points, bands at 14 k-points, cell with vacuum): 44 s to 5.1 min each on 16 vCPUs.", "r²SCAN single point with band energies, 2 runs (36 atoms, bands at 1 k-point): 13 s (9 k-points) and 30 s (15 k-points) on 4 vCPUs (Intel Xeon).", "HSE06 single point with band energies (36 atoms, 9 k-points, bands at 3 k-points): 60 s on 16 vCPUs (Intel Xeon).", "HSE06 single point, 2 runs (72 atoms, 4 k-points, cell with vacuum): 96 s to 3.8 min each on 16 vCPUs.", "Together these used 15 vCPU-hours.", "These runs were for 3 cuts of its faces together."]}}